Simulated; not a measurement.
{"formula": "Na3SbSe3", "space_group": "P2_13", "property": "relaxed structure and formation energy", "method": {"name": "r²SCAN+rVV10", "program": "dft"}, "notes": ["A learned potential took the relaxation's first steps, and DFT finished it. No distortion of lower symmetry was looked for, except any that an order of spins or orbitals brings, so the crystal may be unstable against one.", "The values with spin–orbit coupling rest on a further run, with no atom moved. All the others leave it out.", "The hull is built from a list of measured and predicted phases of these elements, in the same method. Most of those were relaxed by a learned potential and then loosely by DFT, which in a few left the potential's cell as it was.", "A label such as Na1 counts that element's sites, in the structure's order.", "The formation energy is relative to bcc Na, rhombohedral Sb and trigonal Se.", "Our list of phases has no other structure of this formula, so none was compared.", "The gap in r²SCAN+rVV10 is typically 20 to 30% too narrow, by our tests."], "values": {"formation_energy_eV_per_atom": -0.987, "energy_above_hull_meV_per_atom": 0, "cohesive_energy_eV_per_atom": 3.03, "band_gap_eV": 2.33, "gap_is_direct": false, "least_direct_gap_eV": 2.39, "density_g_per_cm3": 4.0, "volume_Å3_per_atom": 25.38, "magnetic_order": "none", "formation_energy_with_spin_orbit_eV_per_atom": -0.985, "band_gap_with_spin_orbit_eV": 2.23, "least_direct_gap_with_spin_orbit_eV": 2.28, "dimensions_of_bonding": 3, "is_polar": false, "nearest_neighbours_Å": {"Sb–Se": 2.58, "Na–Se": 2.96}, "neighbours": {"Na1": "6 Se (3 at 3.14 and 3 at 3.15 Å) [NaSe₆ octahedron, angles 83 to 108°]", "Na2": "6 Se (3 at 2.96 and 3 at 3.18 Å) [NaSe₆ octahedron, angles 77 to 106°]", "Na3": "6 Se (3 at 2.98 and 3 at 3.13 Å)", "Sb": "3 Se at 2.58 Å [SbSe₃ trigonal pyramid]", "Se": "1 Sb at 2.58 Å and 6 Na at 2.96 to 3.18 Å"}, "shortest_distances_of_other_pairs_Å": {"Na–Sb": 3.44, "Na–Na": 3.46}, "lowest_mixture_of_other_formulas": [{"formula": "NaSbSe2", "space_group": "C2/c", "share_of_atoms": 0.571, "formation_energy_eV_per_atom": -0.751, "structure_is_by_analogy": true}, {"formula": "Na2Se", "space_group": "Fm-3m", "share_of_atoms": 0.429, "formation_energy_eV_per_atom": -1.253, "structure_is_from": "the Materials Project"}], "energy_above_that_mixture_meV_per_atom": -21}, "structure": {"cell": {"a": 8.923}, "sites": [["Na", "4a", 0.0822, 0.0822, 0.0822], ["Na", "4a", 0.3137, 0.3137, 0.3137], ["Na", "4a", 0.8231, 0.8231, 0.8231], ["Sb", "4a", 0.5364, 0.5364, 0.5364], ["Se", "12b", 0.0015, 0.7396, 0.1138]], "relaxed_in": "r²SCAN+rVV10", "before_relaxation": {"source": "a calculated one from the Materials Project", "space_group": "P2_13", "cell": {"a": 8.992}, "sites": [["Na", "4a", 0.0816, 0.0816, 0.0816], ["Na", "4a", 0.3137, 0.3137, 0.3137], ["Na", "4a", 0.8223, 0.8223, 0.8223], ["Sb", "4a", 0.5366, 0.5366, 0.5366], ["Se", "12b", 0.0011, 0.7373, 0.114]]}}, "measured": ["The measured melting point is 870 K (Pompe and Pfitzner, Zeitschrift für anorganische und allgemeine Chemie, 2012)."], "notes_on_the_results": {"notes": ["Through its 6 Se, Na1 shares faces with 2 Na, edges with 6 Na, and corners with 12 Na (Na–Se–Na 124 to 142°) and 6 Sb. Through its 6 Se, Na2 shares faces with 4 Na and 1 Sb, edges with 3 Na, and corners with 12 Na (Na–Se–Na 135 to 156°) and 3 Sb. Through its 6 Se, Na3 shares faces with 4 Na, edges with 3 Na and 3 Sb, and corners with 12 Na (Na–Se–Na 134 to 156°). Through its 3 Se, Sb shares a face with 1 Na, edges with 3 Na, and corners with 9 Na.", "The relaxed crystal is itself among the listed phases, one from the Materials Project, and the Materials Project or the COD lists a sample in its space group.", "No moments survive from a start with parallel spins.", "The band gap is indirect, from a point near k = (0.3, 0.3, 0) to a point near k = (0.47, 0.4, 0.4). The least direct gap lies at a point near k = (0.29, 0.24, 0.26). Here k is in the reciprocal axes of the conventional cell."], "on_the_method": {"known_error": "On compounds with a large volume per atom in our tests, it missed measured formation enthalpies by 0.06 eV per atom and volumes by 1.7% on average. Its competing phases and elements may have used any of our builds. Put on one zero, their energies agreed within 0.13 meV per atom in nine of ten, but about one magnetic run in fifty ended in another state."}}, "run_times": {"relaxation_and_ground_state": ["r²SCAN+rVV10 single point, 2 runs (28 atoms): 14 s (54 k-points) and 15 s (3×3×3 k-mesh, spin-polarised) on 16 vCPUs (AMD EPYC).", "r²SCAN+rVV10 single point (28 atoms, 3×3×3 k-mesh): 19 s on 4 vCPUs (AMD EPYC).", "r²SCAN+rVV10 relaxation (28 atoms, 3×3×3 k-mesh, 5 steps): 14 s on 16 vCPUs (AMD EPYC).", "r²SCAN+rVV10 single point with band energies, 3 runs (28 atoms, 3×3×3 k-mesh): from 25 s (bands at 27 k-points) to 76 s (bands at 95 k-points) on 16 vCPUs (AMD EPYC), summing to 2.1 min.", "r²SCAN+rVV10+SOC single point with band energies, 2 runs (28 atoms, 3×3×3 k-mesh, bands at 11 k-points): 45 to 48 s each on 16 vCPUs (AMD EPYC).", "Together these used 71 vCPU-minutes."]}}